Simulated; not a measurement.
{"formula": "La2Zr2O7", "space_group": "Fd-3m", "property": "point defect", "of": {"defect": "Zr on La's site"}, "method": {"name": "HSE06 supercell at one k-point, with the atoms held where r²SCAN left them after a search in PBEsol, and corrected for its size", "program": "VASP 6.6.1, with our DFT code for the band gap and the permittivities, and pydefect 0.10.1 for the correction", "known_error": "This sort of defect wasn't checked systematically, but donors' levels deeper than 0.1 eV were 0.3 eV from measured ones on average, and anion vacancies' 0.5 eV."}, "notes": ["Where Zr has a partly filled d or f shell, its levels are less sure, since its structures and spins are r²SCAN's, and a hybrid too can misplace such a shell.", "The remaining notes are on the crystal's structure and ground state.", "The gap in r²SCAN is typically 20 to 30% too narrow, by our tests."], "caution": "Some of these results are doubtful; see the notes after them.", "values": {"host_band_gap_eV": 5.6, "stable_charges": null, "transition_levels": [{"charges": "+1/-1", "above_valence_band_eV": null, "below_conduction_band_eV": null}, {"charges": "-1/-3", "above_valence_band_eV": null, "below_conduction_band_eV": null}]}, "structure": {"origin_choice": 2, "cell": {"a": 10.814}, "sites": [["La", "16c", 0, 0, 0], ["Zr", "16d", 0.5, 0.5, 0.5], ["O", "8a", 0.125, 0.125, 0.125], ["O", "48f", 0.4184, 0.125, 0.125]], "relaxed_in": "r²SCAN", "starting_structure": "a measured one from the Crystallography Open Database"}, "ground_state": {"method": "r²SCAN", "program": "our DFT code", "energy_above_hull_meV_per_atom": 0, "magnetic_order": "none"}, "notes_on_the_results": {"notes": ["Charges from +1 to −3 were calculated, in a supercell of 88 atoms whose images lie 10.8 Å apart. There, at one mean-value k-point, away from Γ, VASP relaxed 17 defect structures with PBEsol, and then, with r²SCAN, the best at each charge that the defect held. A relaxation stops, often at its first step in the second functional, once it is predicted to gain under 4 meV more in the first or 8 meV in the second, and that gain is counted. One that runs out of steps may have up to 50 meV left. The size correction (after Kumagai and Oba) uses a static permittivity of 30.", "VASP then ran HSE06 on four of the defect's structures and on the perfect cell, with the atoms held. Those are the states that were stable in r²SCAN or might become so, and the hybrid hasn't tested any other charge. The valence-band top is the perfect cell's highest level, moved by r²SCAN's step from its k-point to the true top, and the gap of 5.6 eV is HSE06's by our DFT code.", "As the Fermi level rises through the gap, the defect's charge seems to go from +1 to −1, then −3. (+1/−1) isn't settled: at a charge of 0, the search for a trapped electron found only one that has at most a quarter of its orbital on any one atom, and whose depth this method can't give. Such a carrier can still be a small polaron that one atom shares with its neighbours. By r²SCAN or r²SCAN+rVV10, with the self-interaction taken out, most that we examined had over two thirds of their orbital on seven atoms. Whatever that state's energy, the charges +1 and −1 cross 4.52 eV above the valence-band top and 1.08 eV below the conduction-band bottom, so the donor level is at least that deep. The charge of −1 may not be stable at all, since the state at a charge of 0 may lie lower. (−1/−3) isn't settled, and came out 4.75 eV above the valence-band top and 0.85 eV below the conduction-band bottom. It takes more than one electron at once (negative U), and there the charge −2 lies 0.23 eV higher.", "Counting from the valence-band top, the study from r²SCAN's energies, in the same gap, has (+1/−1) unsettled at 4.41 eV; (−1/−3) at 4.63 eV.", "At a charge of +1, it has 5 O at 2.03 to 2.14 Å, where La had 8 O at 2.34 to 2.64 Å (of which 3 O are now 3.19 to 3.53 Å away), and lies 0.7 Å off the site. At a charge of −1, it has 5 O at 2.02 to 2.13 Å, where La had 8 O at 2.34 to 2.64 Å (of which 3 O are now 3.01 to 3.48 Å away), and lies 0.6 Å off the site. At a charge of −3, it has 5 O at 2.00 to 2.10 Å, where La had 8 O at 2.34 to 2.64 Å (of which 3 O are now 3.13 to 3.46 Å away), and lies 0.6 Å off the site.", "Places off the site weren't searched at a charge of +1, and so small an ion may lie lower at one. Only the nearest neighbours are listed, so longer bonds may be left out.", "HSE06 often makes so wide a gap too narrow, by a few tenths of an eV or, in the widest, by over 2 eV, so levels may lie further from one edge or both than is given, and one just inside the true gap may be missed.", "The remaining notes are on the crystal's structure and ground state.", "Learned potentials relaxed some other structures of this formula and put them higher, and DFT didn't calculate them, so one may still be lower."]}, "run_times": {"this_property": ["Our DFT code, r²SCAN single point (22 atoms, 3×3×3 k-mesh): 5 s on 4 vCPUs (AMD EPYC).", "Our DFT code, HSE06 single point (22 atoms, 16 k-points): 23 s on 16 vCPUs (AMD EPYC).", "Our DFT code, r²SCAN single point with band energies (22 atoms, 4×4×4 k-mesh, bands at 4 k-points): 12 s on 4 vCPUs (AMD EPYC).", "Our DFT code, r²SCAN DFPT Γ-point phonons, permittivity and Born charges with their ground state (22 atoms, 3×3×3 k-mesh, further k-points of its own for the field's response): 35 s on 16 vCPUs (AMD EPYC).", "pydefect, finite-size charge corrections, 28 runs: 2 to 5 s each on 4 vCPUs, summing to 83 s.", "Its runs, timed or not, include those on the perfect crystal, and the semilocal search for the defect's structures."]}}